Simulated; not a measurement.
{"series": "H between the atoms in AlSb, at each charge, as a scatterer of heat", "what_changes": "the charge", "about": "These values are gathered from the members' own records, and the series may have further members that aren't given here. A pair of members is compared in the methods that have both. The methods disagree on it if two put it in opposite orders, each by more than any stated margin, and it's otherwise too close to tell if one is within that margin. Signs are counted likewise. A percentage is null where the mean size is within the margin. Agreement between methods doesn't show that they're right.", "quantities": [{"quantity": "the thermal resistivity that 1e20 defects per cm³ add at 300 K, in m K/kW", "methods_and_checks": ["Each value is from VASP's force constants in that method, our T-matrix for one defect, and phono3py's Boltzmann equation, with our own sum over the three lowest branches. HSE06 and PBEsol take part of their force constants from r²SCAN, so the three aren't independent. Scattering by free carriers is left out, and for dopants that give them the measured added resistivity is typically four times r²SCAN's. For other impurities r²SCAN's is typically off by a factor of 1.6, either way. Both missed our pass mark of 1.5. Defects nearly always lower the conductivity, so the tally of signs says little here."]}, {"quantity": "the fall in the conductivity, as a mean over directions, at 300 K with 1e20 defects per cm³, in per cent", "methods_and_checks": ["Each value is from VASP's force constants in that method, our T-matrix for one defect, and phono3py's Boltzmann equation, with our own sum over the three lowest branches. HSE06 and PBEsol take part of their force constants from r²SCAN, so the three aren't independent. Scattering by free carriers is left out, and for dopants that give them the measured added resistivity is typically four times r²SCAN's. For other impurities r²SCAN's is typically off by a factor of 1.6, either way. Both missed our pass mark of 1.5. Defects nearly always lower the conductivity, so the tally of signs says little here."]}]}